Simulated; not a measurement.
{"subject": "A step of wet etching: the Ga–P bond of Ga(OH)₂(H₂O)–PH₂, attacked in water by H₂O₂, as an oxidant, with 6 further water molecules", "context": "The cluster is a free molecule that stands for one site of GaP, with no lattice to hold it. A metal starts with at most four neighbours here, fewer than it has in many solids, and so may react far more easily than its film. Its levels include its uptake of water, which is taken to be fast, so they aren't like for like with a nonmetal's. It can take up only the case's own few waters, which it shares with any second metal, so it may still have too few. The etchant is met in peroxide baths. Clusters and etchants are crossed systematically, so this needn't be a workable etch, and one step's rate isn't a film's etch rate.", "cluster_smiles": "[OH][Ga:1]([OH])(<-[OH2])[PH2:2]", "etchant_smiles": "[OH:3][OH:4]", "numbered_atoms": "1 is the centre, 2 leaves it, and 3 or an atom like it attacks, and parts from 4. Protons on N, O, S and halogens are free to move, so the names are of the starting forms.", "total_charge": 0, "method": {"search": "A learned potential (OrbMol-v2), with a correction for the solvent that we fitted to DFT, searched at random for the complexes, intermediates and saddles, with protons passing directly or by way of the other molecules. It kept only paths on which the named etchant breaks the named bond, though a water may bind the centre too, and which leave the cluster's other bonds whole. So an attack by another of the molecules, on another bond or on a capping group may be faster. Most of that search ran on a quicker network that we taught to copy the potential, which then refined the lowest. A second search tried more of the waters on each metal, and other ways of sharing them and their protons, at the minima and saddles of the likelier paths, and a third did so again at those that then seemed to decide the barrier. DFT converged those that seemed clearly lower, and ωB97M-V chose among them. B3LYP-D4 binds each of a metal's ligands about 10 kJ/mol more weakly than ωB97M-V. That, and its liking for H₃O⁺, were then allowed for in choosing those forms, the paths and the side wells. All structures are closed shells, so no path by way of radicals, or of the solid's own electrons and holes, was searched.", "structures_and_vibrations": "B3LYP-D4 in PySCF, in a C-PCM continuum of water with SMD's radii (but at least 2 Å for metals), then converged the lowest candidates, followed each saddle downhill to both its ends by relaxations in short steps, and gave the vibrations, by differences of its forces. Its basis is def2-SVP on H to F, and def2-TZVP on heavier atoms without the main groups' f functions, with diffuse functions on N, chalcogens and halogens. Every structure, vibration and energy here is from DFT or beyond. ", "energies": "Final energies are single points by PySCF, in the def2-TZVPD basis with density fitting, in SMD's continuum of water at 25 °C, with SMD18's radii for Br and I and at least 2 Å for each metal. Elements past Kr have def2's scalar-relativistic core potentials, and there is no other relativity, no spin–orbit coupling and no counterpoise correction. The second continuum is C-PCM, with 1.2 times the van der Waals radii (1.32 Å for H, and at least 2.4 Å for metals) and no surface tensions. The values in a vacuum are on the same structures. There most ions with two or more negative charges don't bind their last electrons, which only the basis holds in. CCSD(T) is a composite estimate of its basis limit in a vacuum, with ωB97M-V's solvation energy added: Hartree–Fock in quadruple zeta, MP2's correlation extrapolated from triple and quadruple zeta (both by PySCF), and Psi4's DLPNO-CCSD(T) less its local MP2 in triple zeta, with its normal cut-offs, but for a tight one on pairs and looser ones on triples. The bases are jun-cc-pV(n+d)Z for H, B to F and Al to Cl, cc-pwCVnZ for the d block, and aug-cc-pwCVnZ less its highest diffuse shell for the heavier p block, with core potentials from Cu on. The d block's outer cores and the heavier p block's d shells are correlated, and other cores are frozen. On 14 small reactions of ours, the local approximation was 0.014 eV (0.6% of their mean size) from canonical CCSD(T) on average, and at most 0.04 eV (3%), and bound every complex a little too weakly.", "charges_and_bond_orders": "Charges, Wiberg's bond orders (both in intrinsic atomic orbitals) and frontier levels are ωB97M-V's in SMD. Atoms are numbered by their lines in that point's own structure, and angles are in degrees.", "free_energies": "A free energy adds to each method's energy the zero-point and thermal terms of a rigid rotor and harmonic oscillator, with Grimme's free-rotor entropy for soft modes, at 1 mol/L. Each state is the lowest arrangement that was found for it, with no symmetry number or entropy of conformers, so values are for one bond. Changes of conformer and of hydrogen bonds, the moves of protons away from an intermediate's centre or within the reactants' and products' complexes, and a metal's uptake of water are all taken to be fast.", "barriers_and_rates": "The barrier is the largest rise in free energy along the path, from the separate reactants, their complex, or any intermediate that is reached before that rise's top. B3LYP-D4, with estimated thermal terms, judges which minima off the path are so reached. But where such a minimum seemed deep enough to raise the barrier, and its way in lay within about 30 kJ/mol of that top, ωB97M-V at 25 °C settles it for all methods. Every method's barrier is along the path that is lowest by ωB97M-V, which needn't be its own lowest. Rates are Eyring's, with no tunnelling or recrossing. The continuum is that of pure water at 25 °C at every temperature, which is a rough stand-in for a hot or concentrated bath, and its own entropy is counted in the energy. Bringing molecules together costs a gas's entropy here, so a barrier from the separate reactants probably grows too fast with temperature, by roughly 15 kJ/mol in 100 K, and these rates give no reliable activation energy."}, "known_errors": "These calculations missed their check against measurements, in every method. On 31 measured rates of molecules in water, ωB97M-V's barriers are 13 kJ/mol (17%) off on average, which is over a hundredfold in rate. It orders 49 of 53 clearly different pairs of molecules' rates rightly, but its differences are about as far off as the measured ones are large. Against 19 etch rates of Si, Ge and their compounds, each taken as one site's barrier, it's 27 kJ/mol (30%) off, and orders only 16 of 21 clear pairs rightly, so it doesn't predict selectivities. Its 22 activation energies are 30 kJ/mol (51%) too low on average. No molecule tested an oxidation, fluoride's attack on Si, or any bond of Si or Ge but Si–O, and nothing tested HfO₂, ZrO₂, a low-k film or any III–V compound but AlN. For metals, ωB97M-V's barriers are 15 kJ/mol (29%) too low on average for eight exchanges on dissolved Al and Ga. Against nine etch rates of metals' oxides they are 44 (54%) too low, and order only 8 of 14 clear pairs rightly. In our oxidations by peroxides, ωB97M-V is on average 14 kJ/mol (about 12% of the barrier) above CCSD(T) at 100 highest saddles whose O–O is over 1.7 Å, by up to 49, but on average level with it at 292 shorter ones. So a barrier with a long O–O is probably too high, and its choice between two mechanisms with unlike O–O lengths is unreliable. The products' complex is the lowest oxidised form that was found, which may lie further steps beyond the last saddle. In our own tests, three new searches in place of the one, with an earlier and less thorough way of following them up, moved 102 barriers by 4 kJ/mol (6%) on average, 13 of them by over 10, and by at most 26. Converging and vibrating the structures again in a triple-zeta basis on every atom moved 21 smaller cases' barriers by 1.2 kJ/mol (1.4%) on average, and by at most 4. The forces leave out the grid's response. Adding it, on a finer grid, moved 34 structures' free energies by 0.3 kJ/mol on average (0.4% of a typical barrier), and by at most 3.", "separate_reactants": {"about": "The zero of every level is the cluster alone at 1 mol/L, and the etchant together with its waters at 1 mol/L, each in the continuum. Its metal has taken up no more water there, so the other levels include any that it then binds.", "cluster": {"centre": "Ga2", "centre's_charge": 1.12, "centre's_neighbours": [{"atoms": "Ga2–P5", "group": "PH₂, which leaves", "length_ang": 2.334, "bond_order": 0.93, "charge": -0.23}, {"atoms": "Ga2–O1", "group": "OH", "length_ang": 1.851, "bond_order": 0.69, "charge": -0.94, "hydrogen_bonds_accepted": 0, "angle_from_the_leaving_atom": 122}, {"atoms": "Ga2–O3", "group": "OH", "length_ang": 1.849, "bond_order": 0.69, "charge": -0.94, "hydrogen_bonds_accepted": 0, "angle_from_the_leaving_atom": 123}, {"atoms": "Ga2–O4", "group": "OH₂", "length_ang": 2.085, "bond_order": 0.33, "charge": -0.68, "hydrogen_bonds_accepted": 0, "angle_from_the_leaving_atom": 106}], "highest_filled_eV": -9.185, "lowest_empty_eV": 0.52}, "etchant_with_its_waters": {"molecules": "H₂O₂ + 6 H₂O", "highest_filled_eV": -10.468}}, "mechanism": "oxidation in several steps", "lowest_path_found": [{"point": "the reactants' complex", "molecules": "GaH₆PO₃ + H₂O₂ + 6 H₂O", "free_energy_at_25_C_kJ_per_mol": {"ωB97M-V": -4.5, "PBE0-D3(BJ)": -14.5, "r²SCAN-D4": -16.9, "LC-ωPBE-D3(BJ)": -6.8, "ωB97M-V in C-PCM": -15.0}, "energy_without_thermal_terms_by_ωB97M-V_kJ_per_mol": -67.8, "centre": "Ga2", "centre's_charge": 1.1, "centre's_neighbours": [{"atoms": "Ga2–P5", "group": "PH₂, which leaves", "length_ang": 2.337, "bond_order": 0.94, "charge": -0.23}, {"atoms": "Ga2–O1", "group": "OH₂", "length_ang": 1.956, "bond_order": 0.46, "charge": -0.72, "hydrogen_bonds_accepted": 0, "angle_from_the_leaving_atom": 114}, {"atoms": "Ga2–O3", "group": "OH", "length_ang": 1.87, "bond_order": 0.64, "charge": -0.89, "hydrogen_bonds_accepted": 1, "angle_from_the_leaving_atom": 118}, {"atoms": "Ga2–O4", "group": "OH", "length_ang": 1.885, "bond_order": 0.59, "charge": -0.84, "hydrogen_bonds_accepted": 2, "angle_from_the_leaving_atom": 113}]}, {"point": "saddle 1", "what": "Between the two ends of its descents, Ga2–O7 forms.", "unstable_mode_per_cm": "73i", "that_mode_mostly_changes": ["Ga2–O7"], "free_energy_at_25_C_kJ_per_mol": {"ωB97M-V": 43.9, "PBE0-D3(BJ)": 41.6, "r²SCAN-D4": 30.3, "LC-ωPBE-D3(BJ)": 44.8, "ωB97M-V in C-PCM": 45.3}, "energy_without_thermal_terms_by_ωB97M-V_kJ_per_mol": -12.2, "centre": "Ga2", "centre's_charge": 1.07, "centre's_neighbours": [{"atoms": "Ga2–P5", "group": "PH₂, which leaves", "length_ang": 2.327, "bond_order": 0.97, "charge": -0.19}, {"atoms": "Ga2–O1", "group": "OH₂", "length_ang": 1.958, "bond_order": 0.46, "charge": -0.7, "hydrogen_bonds_accepted": 0, "angle_from_the_leaving_atom": 126}, {"atoms": "Ga2–O3", "group": "OH", "length_ang": 1.885, "bond_order": 0.62, "charge": -0.88, "hydrogen_bonds_accepted": 1, "angle_from_the_leaving_atom": 111}, {"atoms": "Ga2–O4", "group": "OH₂", "length_ang": 1.968, "bond_order": 0.45, "charge": -0.72, "hydrogen_bonds_accepted": 0, "angle_from_the_leaving_atom": 118}, {"atoms": "Ga2–O7", "group": "O(O)", "length_ang": 2.658, "bond_order": 0.15, "charge": -0.52, "hydrogen_bonds_accepted": 3, "angle_from_the_leaving_atom": 79}]}, {"point": "intermediate 1", "what": "an intermediate with the bond whole, and a new group other than water on the metal", "molecules": "GaH₆PO₄ + 7 H₂O", "free_energy_at_25_C_kJ_per_mol": {"ωB97M-V": -6.2, "PBE0-D3(BJ)": -14.3, "r²SCAN-D4": -20.0, "LC-ωPBE-D3(BJ)": -5.8, "ωB97M-V in C-PCM": -15.8}, "energy_without_thermal_terms_by_ωB97M-V_kJ_per_mol": -71.4, "centre": "Ga2", "centre's_charge": 1.09, "centre's_neighbours": [{"atoms": "Ga2–P5", "group": "PH₂, which leaves", "length_ang": 2.33, "bond_order": 0.96, "charge": -0.21}, {"atoms": "Ga2–O1", "group": "OH", "length_ang": 1.863, "bond_order": 0.65, "charge": -0.87, "hydrogen_bonds_accepted": 1, "angle_from_the_leaving_atom": 124}, {"atoms": "Ga2–O3", "group": "OH₂", "length_ang": 1.951, "bond_order": 0.47, "charge": -0.72, "hydrogen_bonds_accepted": 0, "angle_from_the_leaving_atom": 112}, {"atoms": "Ga2–O6", "group": "O(O)", "length_ang": 1.924, "bond_order": 0.51, "charge": -0.51, "hydrogen_bonds_accepted": 2, "angle_from_the_leaving_atom": 112}]}, {"point": "saddle 2", "what": "Between the two ends of its descents, H28 moves from O11 to P5.", "unstable_mode_per_cm": "1090i", "that_mode_mostly_changes": ["O11–H28", "P5–H28"], "free_energy_at_25_C_kJ_per_mol": {"ωB97M-V": 66.6, "PBE0-D3(BJ)": 46.8, "r²SCAN-D4": 37.9, "LC-ωPBE-D3(BJ)": 50.4, "ωB97M-V in C-PCM": 57.7}, "energy_without_thermal_terms_by_ωB97M-V_kJ_per_mol": 19.4, "centre": "Ga2", "centre's_charge": 1.13, "centre's_neighbours": [{"atoms": "Ga2–P5", "group": "PH₃, which leaves", "length_ang": 2.362, "bond_order": 0.8, "charge": 0.06}, {"atoms": "Ga2–O1", "group": "OH", "length_ang": 1.859, "bond_order": 0.64, "charge": -0.86, "hydrogen_bonds_accepted": 2, "angle_from_the_leaving_atom": 107}, {"atoms": "Ga2–O3", "group": "OH", "length_ang": 1.859, "bond_order": 0.66, "charge": -0.88, "hydrogen_bonds_accepted": 1, "angle_from_the_leaving_atom": 117}, {"atoms": "Ga2–O6", "group": "O(O)", "length_ang": 1.911, "bond_order": 0.54, "charge": -0.53, "hydrogen_bonds_accepted": 1, "angle_from_the_leaving_atom": 105}], "other_changing_bonds": [{"atoms": "P5–H28", "length_ang": 1.628, "bond_order": 0.62}, {"atoms": "O11–H28", "length_ang": 1.329, "bond_order": 0.32}]}, {"point": "intermediate 2", "what": "an intermediate with the bond whole, and a new group other than water on the metal", "molecules": "GaH₈PO₅ + 6 H₂O", "free_energy_at_25_C_kJ_per_mol": {"ωB97M-V": 12.1, "PBE0-D3(BJ)": 10.6, "r²SCAN-D4": -4.6, "LC-ωPBE-D3(BJ)": 8.7, "ωB97M-V in C-PCM": -0.9}, "energy_without_thermal_terms_by_ωB97M-V_kJ_per_mol": -49.0, "centre": "Ga2", "centre's_charge": 1.2, "centre's_neighbours": [{"atoms": "Ga2–P5", "group": "PH₃, which leaves", "length_ang": 2.693, "bond_order": 0.44, "charge": 0.23}, {"atoms": "Ga2–O1", "group": "OH", "length_ang": 1.862, "bond_order": 0.64, "charge": -0.88, "hydrogen_bonds_accepted": 1, "angle_from_the_leaving_atom": 93}, {"atoms": "Ga2–O3", "group": "OH", "length_ang": 1.876, "bond_order": 0.59, "charge": -0.84, "hydrogen_bonds_accepted": 2, "angle_from_the_leaving_atom": 93}, {"atoms": "Ga2–O4", "group": "OH₂", "length_ang": 2.023, "bond_order": 0.39, "charge": -0.72, "hydrogen_bonds_accepted": 0, "angle_from_the_leaving_atom": 168}, {"atoms": "Ga2–O6", "group": "O(O)", "length_ang": 1.909, "bond_order": 0.59, "charge": -0.57, "hydrogen_bonds_accepted": 0, "angle_from_the_leaving_atom": 77}]}, {"point": "saddle 3", "what": "Between the two ends of its descents, P5–O6 forms, Ga2–P5 breaks, O6–O7 breaks and H16 moves from O4 to O7.", "unstable_mode_per_cm": "583i", "that_mode_mostly_changes": ["O6–O7", "P5–O6"], "free_energy_at_25_C_kJ_per_mol": {"ωB97M-V": 93.0, "PBE0-D3(BJ)": 69.5, "r²SCAN-D4": 25.6, "LC-ωPBE-D3(BJ)": 109.2, "ωB97M-V in C-PCM": 79.2}, "energy_without_thermal_terms_by_ωB97M-V_kJ_per_mol": 37.6, "centre": "Ga2", "centre's_charge": 1.3, "centre's_neighbours": [{"atoms": "Ga2–P5", "group": "PH₃(O), which leaves", "length_ang": 2.926, "bond_order": 0.2, "charge": 0.39}, {"atoms": "Ga2–O1", "group": "OH", "length_ang": 1.845, "bond_order": 0.67, "charge": -0.88, "hydrogen_bonds_accepted": 1, "angle_from_the_leaving_atom": 98}, {"atoms": "Ga2–O3", "group": "OH", "length_ang": 1.86, "bond_order": 0.61, "charge": -0.85, "hydrogen_bonds_accepted": 2, "angle_from_the_leaving_atom": 96}, {"atoms": "Ga2–O4", "group": "OH₂", "length_ang": 1.941, "bond_order": 0.47, "charge": -0.73, "hydrogen_bonds_accepted": 0, "angle_from_the_leaving_atom": 141}, {"atoms": "Ga2–O6", "group": "O(O)(P)", "length_ang": 1.901, "bond_order": 0.56, "charge": -0.58, "hydrogen_bonds_accepted": 0, "angle_from_the_leaving_atom": 47}], "other_changing_bonds": [{"atoms": "O4–H16", "length_ang": 1.021, "bond_order": 0.66}, {"atoms": "P5–O6", "length_ang": 2.127, "bond_order": 0.38}, {"atoms": "O6–O7", "length_ang": 1.763, "bond_order": 0.67}]}, {"point": "the products' complex", "molecules": "GaH₇O₅ + H₃PO + 5 H₂O", "free_energy_at_25_C_kJ_per_mol": {"ωB97M-V": -355.6, "PBE0-D3(BJ)": -344.9, "r²SCAN-D4": -368.7, "LC-ωPBE-D3(BJ)": -365.7, "ωB97M-V in C-PCM": -365.3}, "energy_without_thermal_terms_by_ωB97M-V_kJ_per_mol": -416.3, "centre": "Ga2", "centre's_charge": 1.31, "centre's_neighbours": [{"atoms": "Ga2–P5", "group": "PH₃(O), which leaves", "length_ang": 4.029, "bond_order": 0, "charge": 1.27}, {"atoms": "Ga2–O1", "group": "OH₂", "length_ang": 2.075, "bond_order": 0.36, "charge": -0.73, "hydrogen_bonds_accepted": 0}, {"atoms": "Ga2–O4", "group": "OH", "length_ang": 1.873, "bond_order": 0.6, "charge": -0.88, "hydrogen_bonds_accepted": 1}, {"atoms": "Ga2–O6", "group": "OH", "length_ang": 1.866, "bond_order": 0.63, "charge": -0.89, "hydrogen_bonds_accepted": 1}, {"atoms": "Ga2–O7", "group": "OH", "length_ang": 1.871, "bond_order": 0.62, "charge": -0.89, "hydrogen_bonds_accepted": 1}, {"atoms": "Ga2–O13", "group": "OH₂", "length_ang": 2.116, "bond_order": 0.33, "charge": -0.71, "hydrogen_bonds_accepted": 0}]}], "barrier": {"at_25_C_kJ_per_mol": {"ωB97M-V": 99.3, "PBE0-D3(BJ)": 84.0, "r²SCAN-D4": 58.0, "LC-ωPBE-D3(BJ)": 116.0, "ωB97M-V in C-PCM": 94.9}, "range_over_the_methods_kJ_per_mol": 58.0, "that_range_as_percent_of_ωB97M-V's_barrier": 58, "by_ωB97M-V_it_runs": "from intermediate 1 to saddle 3", "its_parts_by_ωB97M-V_kJ_per_mol": {"energy_in_a_vacuum": 130.7, "the_continuum": -21.7, "zero_point_energy": -10.2, "thermal_enthalpy": -1.5, "minus_T_times_entropy": 1.9}, "the_same_rise_by_the_structures'_B3LYP-D4_kJ_per_mol": 74.2}, "rates": [{"celsius": 25, "barrier_by_ωB97M-V_kJ_per_mol": 99.3, "log10_of_the_rate_per_second_with_1_mol_per_L_of_etchant": {"ωB97M-V": -4.6, "PBE0-D3(BJ)": -1.9, "r²SCAN-D4": 2.6, "LC-ωPBE-D3(BJ)": -7.5, "ωB97M-V in C-PCM": -3.8}}, {"celsius": 80, "barrier_by_ωB97M-V_kJ_per_mol": 104.6, "log10_of_the_rate_per_second_with_1_mol_per_L_of_etchant": {"ωB97M-V": -2.6, "PBE0-D3(BJ)": 0.3, "r²SCAN-D4": 4.3, "LC-ωPBE-D3(BJ)": -5.0, "ωB97M-V in C-PCM": -1.2}}], "net_reaction": {"about": "That bond's reaction with the neutral reagent, between separate molecules in the continuum with no explicit water, each at 1 mol/L but for water, which is pure. The path's own products may differ from these, as by taking up water. Against eight measured equilibria, ωB97M-V's net reactions are 28 kJ/mol (109%) too favourable for the four in which HF replaces a borate's OH, and 6 (47%) off on average for the rest.", "smiles": "OO + [OH][Ga]([OH])(<-[OH2])[PH2] >> O + [OH][Ga]([OH])(<-[OH2])[O]P", "free_energy_at_25_C_kJ_per_mol": {"ωB97M-V": -337.3, "PBE0-D3(BJ)": -322.6, "r²SCAN-D4": -328.5, "LC-ωPBE-D3(BJ)": -336.5, "CCSD(T)": -344.1, "ωB97M-V in C-PCM": -336.1}, "energy_without_thermal_terms_by_ωB97M-V_kJ_per_mol": -351.3}, "other_saddles_or_held_points": {"about": "These are the structures' own B3LYP-D4 energies, with no thermal terms, above the reactants' complex. None is on the paths above.", "list": [{"between": ["an intermediate with the bond whole, and no new group other than water on the metal, after the oxidant has split", "an intermediate with the bond whole, and no new group other than water on the metal, after the oxidant has split"], "is_a_saddle": true, "energy_kJ_per_mol": -309.3, "changing_bonds_ang": ["O–H 1.25", "O–H 1.17"]}, {"between": ["the products' complex", "an intermediate with the bond whole, and no new group other than water on the metal, after the oxidant has split"], "is_a_saddle": true, "energy_kJ_per_mol": -298.3, "changing_bonds_ang": ["Ga–P 3.14"]}, {"between": ["the reactants' complex", "an intermediate with the bond whole, and no new group other than water on the metal, after the oxidant has split"], "is_a_saddle": true, "energy_kJ_per_mol": 78.0, "changing_bonds_ang": ["O–H 1.03", "P–O 2.26", "O–O 1.74", "O–H 1.55"]}, {"between": ["the reactants' complex", "an intermediate with the bond whole, and no new group other than water on the metal, after the oxidant has split"], "is_a_saddle": true, "energy_kJ_per_mol": 90.4, "changing_bonds_ang": ["P–O 2.37", "O–O 1.73"]}]}, "starts_in_the_search": 6420, "series": ["Ga(OH)₂(H₂O) bound to an element of group V, in which what changes is the group that leaves", "M(OH)₂(H₂O)–PH₂, in which what changes is the element M", "Ga(OH)₂(H₂O)–PH₂ with each etchant"], "structures_ang": {"the separate cluster": ["O -1.151 -0.376 1.801", "Ga -0.416 0.372 0.276", "O -0.012 2.095 0.812", "O 1.518 -0.405 0.326", "P -1.247 -0.120 -1.848", "H -1.547 -1.241 1.620", "H 0.282 2.644 0.070", "H 1.588 -1.322 0.006", "H 1.930 -0.399 1.209", "H -0.044 0.250 -2.509", "H -0.902 -1.498 -1.764"], "the reactants' complex": ["O -2.043 0.089 0.062", "Ga -0.930 -0.564 -1.409", "O -1.118 -2.389 -1.048", "O 0.790 0.015 -0.899", "P -1.589 0.217 -3.511", "O 0.562 2.655 1.210", "O 1.480 2.343 0.144", "O 2.295 0.104 -3.257", "O -1.384 -0.851 2.398", "O 2.011 -1.189 1.128", "O -1.945 2.703 0.181", "O 0.970 0.593 2.857", "O -0.084 -3.038 1.358", "H -1.795 -0.261 0.985", "H -0.826 -2.935 -1.793", "H -0.624 -0.302 2.696", "H 1.367 0.027 -1.696", "H -1.650 1.576 -3.096", "H -2.975 -0.026 -3.300", "H 0.732 1.936 1.886", "H 1.121 1.486 -0.248", "H 1.627 0.082 -3.961", "H 2.823 -0.696 -3.403", "H -0.964 -1.706 2.123", "H -2.076 1.094 0.122", "H 1.606 -0.766 0.314", "H 2.957 -1.286 0.943", "H -1.045 2.761 0.592", "H -2.549 3.114 0.818", "H 1.495 -0.060 2.322", "H 1.443 0.708 3.694", "H 0.771 -2.557 1.340", "H -0.455 -2.878 0.449"], "saddle 1": ["O -0.515 -0.117 1.374", "Ga 0.763 0.859 0.256", "O 2.140 0.774 1.541", "O 1.379 -0.547 -0.975", "P 0.508 3.018 -0.573", "O -2.208 -0.545 -0.552", "O -1.525 0.639 -1.078", "O 1.100 -2.989 -0.062", "O -2.820 2.355 0.609", "O -0.126 -0.273 -3.109", "O 0.517 -2.258 2.507", "O 2.852 -1.174 3.174", "O -3.269 1.680 -2.851", "H -0.145 -0.918 1.856", "H 2.812 1.452 1.384", "H 0.916 -0.500 -1.867", "H 1.268 -1.492 -0.633", "H 0.322 2.608 -1.919", "H 1.908 3.232 -0.711", "H -1.892 -1.271 -1.120", "H -1.262 -0.441 0.792", "H 0.353 -3.435 -0.490", "H 0.828 -2.868 0.879", "H -2.316 1.761 -0.005", "H -2.200 3.074 0.802", "H 0.156 0.445 -3.696", "H -0.742 0.151 -2.438", "H 1.402 -1.964 2.869", "H 0.053 -2.723 3.220", "H 2.658 -0.420 2.541", "H 3.605 -1.646 2.788", "H -2.642 1.304 -2.175", "H -3.880 2.228 -2.338"], "intermediate 1": ["O -0.918 -1.844 1.828", "Ga -1.208 -0.132 1.156", "O 0.439 0.704 1.783", "O 0.854 3.047 -1.539", "P -3.076 1.163 1.672", "O -0.832 -0.149 -0.731", "O -1.580 -1.227 -1.355", "O 0.446 -2.969 -1.717", "O 2.535 -0.528 0.830", "O 0.656 3.225 1.151", "O 1.269 -2.968 0.875", "O -1.763 2.151 -1.842", "O 1.654 0.359 -1.627", "H 0.149 -3.849 -1.990", "H 0.537 1.688 1.561", "H 1.270 2.163 -1.651", "H -0.101 2.864 -1.706", "H -3.390 0.452 2.863", "H -3.938 0.384 0.851", "H -1.492 1.294 -1.424", "H 0.729 0.084 -1.386", "H -0.866 -1.907 -1.507", "H 0.795 -3.084 -0.797", "H 1.281 0.239 1.456", "H 2.396 -0.260 -0.109", "H 1.450 3.642 1.519", "H 0.787 3.224 0.163", "H 1.531 -3.754 1.376", "H 0.423 -2.626 1.294", "H -1.722 -2.385 1.818", "H -2.386 2.548 -1.215", "H 1.854 -0.084 -2.465", "H 2.219 -1.462 0.865"], "saddle 2": ["O 0.778 -0.141 0.550", "Ga -0.600 -1.136 -0.203", "O -0.115 -2.929 -0.116", "O 0.419 3.670 -1.705", "P -0.993 -0.226 -2.347", "O -2.230 -0.865 0.757", "O -1.991 -1.192 2.156", "O -2.839 1.774 0.746", "O 2.783 0.294 -1.170", "O 1.549 -1.203 2.999", "O 1.286 1.520 -3.015", "O 0.629 -3.693 2.344", "O -0.136 2.433 0.617", "H 1.072 -0.489 1.425", "H 0.300 -3.460 1.431", "H 1.087 4.348 -1.523", "H 0.225 3.244 -0.823", "H -2.226 0.451 -2.307", "H -1.273 -1.272 -3.245", "H 0.248 1.519 0.621", "H -2.387 -2.078 2.231", "H -3.300 1.952 -0.087", "H -2.671 0.795 0.740", "H 2.075 0.121 -0.484", "H 3.434 0.860 -0.730", "H 1.010 2.381 -2.579", "H 1.253 -2.135 2.836", "H 0.222 0.746 -2.827", "H 1.932 1.105 -2.369", "H -0.167 -3.908 2.852", "H -0.776 -3.506 -0.529", "H 2.511 -1.259 3.098", "H -1.109 2.280 0.658"], "intermediate 2": ["O -1.251 -1.707 -1.771", "Ga 0.054 -1.275 -0.515", "O -0.478 -0.386 1.050", "O 0.527 0.427 -1.501", "P -0.033 -3.701 0.650", "O 1.837 -1.925 -0.716", "O 2.748 -0.979 -1.354", "O -2.710 1.134 0.464", "O 1.492 1.174 1.944", "O -3.151 0.156 -2.091", "O 0.722 2.693 -0.224", "O 3.773 0.202 0.819", "O -1.786 3.664 0.317", "H -1.677 -2.561 -1.606", "H -0.784 -0.995 1.739", "H 1.470 0.244 -1.729", "H 0.539 1.306 -0.993", "H 0.302 -4.820 -0.140", "H 0.812 -3.932 1.755", "H -1.251 -4.161 1.193", "H 3.186 -0.553 -0.561", "H -1.908 0.608 0.706", "H -2.919 0.838 -0.454", "H 0.742 0.557 1.709", "H 1.405 1.370 2.889", "H -2.854 0.756 -2.791", "H -2.439 -0.539 -2.025", "H 1.029 2.347 0.644", "H -0.162 3.101 -0.044", "H 2.978 0.538 1.305", "H 4.183 -0.441 1.418", "H -2.196 2.757 0.355", "H -2.200 4.100 -0.443"], "saddle 3": ["O -1.503 -1.635 -1.701", "Ga -0.152 -1.071 -0.579", "O -0.683 -0.332 1.044", "O 0.601 0.423 -1.563", "P 0.581 -3.695 0.489", "O 1.468 -2.066 -0.551", "O 2.665 -1.037 -1.336", "O -2.792 1.375 0.485", "O 1.359 1.132 1.975", "O -3.433 0.238 -1.964", "O 0.874 2.652 -0.278", "O 3.656 -0.096 1.101", "O -1.599 3.766 0.081", "H -1.891 -2.477 -1.418", "H -1.014 -1.007 1.657", "H 1.553 0.058 -1.630", "H 0.663 1.317 -1.071", "H 1.055 -4.728 -0.339", "H 1.493 -3.764 1.557", "H -0.517 -4.373 1.087", "H 3.088 -0.730 -0.497", "H -2.043 0.784 0.740", "H -3.075 1.027 -0.394", "H 0.576 0.561 1.746", "H 1.240 1.405 2.897", "H -3.186 0.793 -2.719", "H -2.730 -0.465 -1.919", "H 1.089 2.282 0.609", "H 0.000 3.104 -0.166", "H 2.850 0.327 1.488", "H 3.859 -0.834 1.696", "H -2.095 2.912 0.206", "H -1.960 4.154 -0.731"], "the products' complex": ["O -1.576 1.508 0.079", "Ga -0.722 -0.250 -0.618", "O 0.053 3.436 -0.731", "O 0.924 0.245 0.128", "P 1.438 3.096 -1.230", "O -1.103 0.184 -2.392", "O -1.907 -1.296 0.383", "O 0.996 0.199 -4.082", "O -0.487 -2.325 2.439", "O -1.583 1.516 2.767", "O 0.771 0.157 2.759", "O 1.174 -3.440 0.624", "O 0.177 -2.011 -1.372", "H -1.625 1.533 1.075", "H -0.434 -2.555 -1.893", "H 0.593 -3.114 1.364", "H 1.647 -0.304 -0.207", "H 1.492 2.024 -2.132", "H 2.361 2.769 -0.223", "H 2.042 4.164 -1.918", "H -2.625 -0.754 0.742", "H 0.215 0.195 -3.466", "H -1.601 1.012 -2.453", "H -1.076 -1.962 1.722", "H 0.020 -1.537 2.730", "H -0.728 1.032 2.895", "H -2.264 0.929 3.130", "H 0.924 0.217 1.767", "H 1.583 0.468 3.186", "H 1.016 -4.395 0.571", "H 0.747 -0.403 -4.798", "H 0.547 -2.610 -0.655", "H -0.992 2.272 -0.192"]}, "run_times": ["search by a learned potential (OrbMol-v2) plus a model of solvation (33 atoms): 1,252 s on 32 vCPUs (AMD EPYC).", "convergence of saddles, with the descents to their ends, by B3LYP-D4 in C-PCM water, in PySCF, 7 runs (33 atoms): 383 to 3,081 s each on 16 vCPUs (AMD EPYC, Intel Xeon).", "relaxation of the lowest candidates by B3LYP-D4 in C-PCM water, in PySCF, 7 runs (33 atoms): 64 to 882 s each on 16 vCPUs (AMD EPYC, Intel Xeon).", "search by a learned potential (OrbMol-v2) plus a model of solvation, 6 runs (11 to 33 atoms): 83 to 2,531 s each on 16 vCPUs (AMD EPYC).", "vibrations by B3LYP-D4 in C-PCM water, in PySCF, 8 runs (33 atoms): 791 to 1,533 s each on 32 vCPUs (AMD EPYC, Intel Xeon).", "def2-TZVPD single points in PySCF, in four functionals in SMD water, and in ωB97M-V also in C-PCM and a vacuum, 11 runs (33 atoms): 868 to 1,559 s each on 8 vCPUs (AMD EPYC, Intel Xeon).", "relaxation of the lowest candidates by B3LYP-D4 in C-PCM water, in PySCF, 4 runs (3 to 12 atoms): 17 to 196 s each on 4 vCPUs (AMD EPYC).", "vibrations by B3LYP-D4 in C-PCM water, in PySCF, 4 runs (3 to 12 atoms): 7 to 318 s each on 4 vCPUs (AMD EPYC).", "relaxation of the lowest candidates by B3LYP-D4 in C-PCM water, in PySCF (22 atoms): 221 s on 8 vCPUs (AMD EPYC).", "vibrations by B3LYP-D4 in C-PCM water, in PySCF (22 atoms): 332 s on 16 vCPUs (AMD EPYC).", "search by a learned potential (OrbMol-v2) plus a model of solvation, 2 runs (3 to 4 atoms): 10 to 60 s each on 4 vCPUs (AMD EPYC).", "def2-TZVPD single points in PySCF, in four functionals in SMD water, and in ωB97M-V also in C-PCM and a vacuum, 5 runs (3 to 22 atoms): 18 to 386 s each on 4 vCPUs (AMD EPYC, Intel Xeon)."]}